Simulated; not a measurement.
{"property": "core-level binding energies and their shifts (XPS)", "surface": "bare wurtzite ZnO(10-10)", "species": "ClF3 (chlorine trifluoride), after a reaction on the surface. It is split into ClF2 (bonded to the surface's O and Zn) and F (bonded to the surface's Zn). Within the adsorbate 1 Cl–F bond opened. Within the slab 1 Zn–O bond opened and 1 Zn–O bond formed.", "structure_from": "r²SCAN+rVV10 in our DFT code relaxed it, after a search with a learned potential. That search was for the whole adsorbate and met this product on the way, so other products may lie lower, and the barrier to it wasn't calculated. In that functional it lies at -3.08 eV from the clean slab and the free adsorbate.", "series": ["Core levels of the products of the adsorption of fluorinating gases on bare wurtzite ZnO(10-10), changing the gas", "Core levels of the products of the adsorption of the compounds MF3 on bare wurtzite ZnO(10-10), changing the central atom M", "Core levels of the products of the adsorption of ClF3 on the bare nonpolar faces of hexagonal semiconductors, changing the compound", "Core levels of the products of the adsorption of ClF3 on bare oxides, changing the oxide", "Core levels of the products of the adsorption of ClF3 on wurtzite ZnO(10-10), changing how the surface is ended"], "slab": "The slab was cut from the bulk crystal, with 4 bilayers, of which the lowest 2 are held. Its back is bare and relaxed. Here its cell has 64 Zn, 64 O, Cl and 3 F in all, on 1.34 nm², which makes 0.75 of the added species per nm².", "definition": "A binding energy is the energy that takes one electron out of that atom's core shell, with the other electrons relaxed and the nuclei held, as in the main line of an X-ray photoelectron spectrum (XPS). It counts from the clean face's vacuum level, with the substrate's own lines held where they are on the clean face, as spectra are aligned in practice. A measured spectrum counts from the sample's Fermi level, and so lies several eV lower, so it's the distances between the lines here, the substrate's included, that compare with one. A shift is this line less the other, so that a positive one is a higher binding energy. Its initial-state part is the change in the depth of the shell's Kohn–Sham level without a hole, and its final-state part is the rest, which is negative where the hole is better screened. Satellites, multiplets and vibrations are left out.", "method": "Plane-wave PAW DFT in VASP 6.6.1, in r²SCAN, HSE06 and PBEsol, all on that one structure, with a cutoff of 450 eV, real-space projectors, Gaussian smearing of 0.05 eV, the Γ point, and the Coulomb kernel cut off across the vacuum. The PAW files are Zn, O, Cl_GW and F. Each energy is the difference of two self-consistent total energies, with and without the hole (ΔSCF). The hole is spherical and has no spin, and the rest of the core is frozen. The runs have no spin. The electron leaves the slab. Our own classical correction turns the thin slab, with a hole in every cell, into a thick solid with one hole. It treats the hole as a charge in a layered dielectric (after Komsa and Pasquarello, Phys. Rev. Lett. 110, 095505, 2013), whose permittivity is the slab's own answer to a field in r²SCAN. With a hole the bands' fillings are held, with few or no empty bands, so VASP's warnings of too few bands and of their order are expected. The energy is minimised until a step gains under 3 meV, or for at most 16 steps (twice, if those still gain over 30), in PBEsol from the ground state's orbitals, and then in each other functional from the last one's. That aims at the state which grows out of the ground state, though where the hole pulls an empty level down, electrons can drift into it. Charges are Bader's, from critic2, and count the hole's own. They're only a rough guide to a shift, since a hole makes its atom's basin swell, and the border between two atoms of one element moves easily. So a species' gain of Bader electrons overstates what the hole draws from the slab, most of all where its atom is bonded to the surface. A bond here is a distance within about 0.4 Å of the sum of two covalent radii.", "scale": "The calculation gives only differences, so each functional is made to match one measured line of each element, which no shift depends on: Cl 2p3/2 at 207.39 eV in HCl gas (as given by Beach, 1985); F 1s at 694.31 eV in HF gas (as given by Beach, 1985); Zn 2p3/2 at 1021.8 eV from the Fermi level in zinc (as given by the X-Ray Data Booklet), with HSE06 made to match r²SCAN on ZnMe2 gas instead; O 1s at 539.9 eV in H2O gas (as given by Ozaki et al., 2016). ", "known_errors": "Our lab check was on OH, water and small molecules on oxides, half of them on TiO₂. r²SCAN missed 14 measured shifts between two lines of one element in one sample by 0.30 eV on average, or 11% of their mean size (HSE06 by 0.31 eV and PBEsol by 0.29 eV), and by 1.1 at most, and had the right sign in 14 of the 14 of 0.2 eV or more. It missed 4 distances between lines of unlike elements by 0.34 eV on average, or 0.16% (HSE06 by 0.26 eV and PBEsol by 0.53 eV), and by 0.5 at most. That met our own marks. It had no case like this one, with such a species on this sort of substrate, so these values' errors may be larger. The scale of Zn is set in a metallic crystal, and carries over to other materials less well. On such scales r²SCAN's binding energies of gases were off from measurements by -0.1 to +0.1 eV for Sn, -1.2 to -0.3 eV for Ti, -1.1 to -0.3 eV for Cr, +0.3 to +0.4 eV for Fe and +0.2 to +0.9 eV for Co (at most 0.3%), and no other element was tested. A distance between such a line and another element's has that error too, and shifts between like compounds should be surer. On the molecules by which we chose the PAW files, r²SCAN's shifts differed on average from those of all-electron PySCF, whose whole core relaxes, by 0.09 eV for Cl (3%; 7 molecules; 0.03 eV in the final-state part alone), 0.03 eV for F (3%; 8 molecules; 0.01 eV in the final-state part alone), 0.14 eV for Zn (6%; 3 molecules; 0.29 eV in the final-state part alone) and 0.03 eV for O (2%; 8 molecules; 0.05 eV in the final-state part alone). In tests on a few insulators and semiconductors, a line moved by 0.03 eV on average and 0.16 at most with the holes twice as far apart, at the same coverage (21 holes, in PBEsol); by 0.03 eV on average and 0.10 at most with a thicker slab (9 holes, in PBEsol); by 0.01 eV on average and 0.08 at most with a finer k-mesh (15 holes, in PBEsol); by 0.03 eV on average and 0.13 at most with a cutoff of 600 eV and exact projectors (9 holes, in r²SCAN). Between our thin slabs of one compound, the distance of the substrate's own lines from each other varies by up to about 0.4 eV (0.7 in SrTiO₃). No shift of a surface species from a free molecule was checked against measurements, and such a one also has the error of the face's vacuum level. The lines are for this coverage, and include the field of the species in the other cells. In three PBEsol tests outside metals, a quarter of the coverage moved a line by 0.14 to 0.37 eV, or 14 to 27% of the species' change to the vacuum level. A line also depends on its structure: bonds 0.02 Å shorter moved one molecule's Hf 4f by 0.22 eV.", "substrate": {"about": "Its own lines are of a hole on one atom near the clean slab's middle, which is only 5 Å under its outermost atoms, moved by their initial-state shifts to the mean of that element's atoms there.", "binding_energy_eV": {"Zn 2p3/2": {"r²SCAN": 1026.1, "HSE06": 1026.16, "PBEsol": 1026.03}, "O 1s": {"r²SCAN": 535.47, "HSE06": 535.37, "PBEsol": 535.62}}, "electronic_permittivity_in_the_slab's_middle_in_r²SCAN": 4.6, "change_of_the_vacuum_level_from_the_clean_face's_in_r²SCAN_eV": 0.18}, "lines": [{"line": "Cl 2p3/2", "atom": "Cl1", "which_is": "Cl in ClF2, bonded to 2 F, and to O of the surface", "atoms_like_it_with_itself": 1, "bond_lengths_ang": {"F": [1.79, 1.95], "surface O": [1.56]}, "height_over_the_clean_face's_outermost_heavy_atom_ang": 1.5, "rerun": "So r²SCAN and HSE06 were run again from r²SCAN's own ground state, which stops sooner, with less of that transfer, and those are the values here. Where a transfer is real, the first value may be the better one. PBEsol's correction for the images takes the new dipole too. At first r²SCAN gave 208.12 eV.", "doubt": "Its energy was slow to settle, probably as electrons drifted into a level that the hole pulls down. So every functional's value may include some or all of that transfer, and a measured line may be split, or lie higher. The functionals differ by over 1 eV, which is far more than usual.", "binding_energy_eV": {"r²SCAN": 208.52, "HSE06": 209.4, "PBEsol": 208.2}, "shifts": [{"from": "free ClF3's Cl bonded to 3 F", "eV": {"r²SCAN": -4.27, "HSE06": -3.72, "PBEsol": -4.38}, "initial-state_part_in_r²SCAN_eV": -0.64, "final-state_part_in_r²SCAN_eV": -3.63}], "in_r²SCAN": {"bader_charge_without_and_with_the_hole_e": [1.15, 0.99], "species'_gain_of_bader_electrons_with_the_hole": 1.08, "correction_for_the_hole's_images_already_included_eV": 2.24}}, {"line": "F 1s", "atom": "F2", "which_is": "F, bonded to 2 Zn of the surface", "atoms_like_it_with_itself": 1, "bond_lengths_ang": {"surface Zn": [1.95, 2.02]}, "height_over_the_clean_face's_outermost_heavy_atom_ang": 1.4, "binding_energy_eV": {"r²SCAN": 688.86, "HSE06": 688.76, "PBEsol": 688.87}, "shifts": [{"from": "free ClF3's F bonded to Cl (the mean of 3 such atoms, at 693.16 eV in r²SCAN, which lie from 692.35 to 694.77)", "eV": {"r²SCAN": -4.3, "HSE06": -4.35, "PBEsol": -4.3}, "initial-state_part_in_r²SCAN_eV": -3.01, "final-state_part_in_r²SCAN_eV": -1.29}], "in_r²SCAN": {"bader_charge_without_and_with_the_hole_e": [-0.75, -0.02], "species'_gain_of_bader_electrons_with_the_hole": 0.25, "correction_for_the_hole's_images_already_included_eV": 2.53}}, {"line": "F 1s", "atom": "F3", "which_is": "F in ClF2, bonded to Cl, and to Zn of the surface", "atoms_like_it_with_itself": 1, "bond_lengths_ang": {"Cl": [1.95], "surface Zn": [2.03]}, "height_over_the_clean_face's_outermost_heavy_atom_ang": 1.5, "rerun": "So r²SCAN and HSE06 were run again from r²SCAN's own ground state, which stops sooner, with less of that transfer, and those are the values here. Where a transfer is real, the first value may be the better one. PBEsol's correction for the images takes the new dipole too. At first r²SCAN gave 689.59 eV.", "doubt": "Its energy was slow to settle, probably as electrons drifted into a level that the hole pulls down. So every functional's value may include some or all of that transfer, and a measured line may be split, or lie higher. ", "binding_energy_eV": {"r²SCAN": 689.83, "HSE06": 689.82, "PBEsol": 689.79}, "shifts": [{"from": "free ClF3's F bonded to Cl (the mean of 3 such atoms, at 693.16 eV in r²SCAN, which lie from 692.35 to 694.77)", "eV": {"HSE06": -3.29, "PBEsol": -3.38}, "initial-state_part_in_r²SCAN_eV": -1.19, "final-state_part_in_r²SCAN_eV": -2.14}], "in_r²SCAN": {"bader_charge_without_and_with_the_hole_e": [-0.6, 0.01], "species'_gain_of_bader_electrons_with_the_hole": 0.35, "correction_for_the_hole's_images_already_included_eV": 2.51}}, {"line": "F 1s", "atom": "F4", "which_is": "F in ClF2, bonded to Cl", "atoms_like_it_with_itself": 1, "bond_lengths_ang": {"Cl": [1.79]}, "height_over_the_clean_face's_outermost_heavy_atom_ang": 1.8, "rerun": "So r²SCAN and HSE06 were run again from r²SCAN's own ground state, which stops sooner, with less of that transfer, and those are the values here. Where a transfer is real, the first value may be the better one. PBEsol's correction for the images takes the new dipole too. At first r²SCAN gave 689.98 eV.", "doubt": "Its energy was slow to settle, probably as electrons drifted into a level that the hole pulls down. So every functional's value may include some or all of that transfer, and a measured line may be split, or lie higher. ", "binding_energy_eV": {"r²SCAN": 690.3, "HSE06": 690.42, "PBEsol": 690.18}, "shifts": [{"from": "free ClF3's F bonded to Cl (the mean of 3 such atoms, at 693.16 eV in r²SCAN, which lie from 692.35 to 694.77)", "eV": {"HSE06": -2.69, "PBEsol": -2.99}, "initial-state_part_in_r²SCAN_eV": -0.36, "final-state_part_in_r²SCAN_eV": -2.5}], "in_r²SCAN": {"bader_charge_without_and_with_the_hole_e": [-0.5, 0.04], "species'_gain_of_bader_electrons_with_the_hole": 0.47, "correction_for_the_hole's_images_already_included_eV": 2.48}}, {"line": "Zn 2p3/2", "atom": "Zn5", "which_is": "surface Zn bonded to 3 O, and to F of the species", "atoms_like_it_with_itself": 1, "bond_lengths_ang": {"O": [1.9, 1.97, 2.03], "species F": [2.02]}, "height_over_the_clean_face's_outermost_heavy_atom_ang": 0.0, "binding_energy_eV": {"r²SCAN": 1026.26, "HSE06": 1026.35, "PBEsol": 1026.18}, "shifts": [{"from": "the substrate's own line", "eV": {"r²SCAN": 0.16, "HSE06": 0.18, "PBEsol": 0.15}, "initial-state_part_in_r²SCAN_eV": -0.22, "final-state_part_in_r²SCAN_eV": 0.38}], "in_r²SCAN": {"bader_charge_without_and_with_the_hole_e": [1.32, 1.91], "correction_for_the_hole's_images_already_included_eV": 2.35}}, {"line": "Zn 2p3/2", "atom": "Zn6", "which_is": "surface Zn bonded to 3 O, and to F of the species", "atoms_like_it_with_itself": 2, "bond_lengths_ang": {"O": [1.98, 1.99, 2.24], "species F": [1.95]}, "height_over_the_clean_face's_outermost_heavy_atom_ang": 0.2, "binding_energy_eV": {"r²SCAN": 1026.94, "HSE06": 1027.06, "PBEsol": 1026.78}, "shifts": [{"from": "the substrate's own line", "eV": {"r²SCAN": 0.84, "HSE06": 0.89, "PBEsol": 0.75}, "initial-state_part_in_r²SCAN_eV": 0.37, "final-state_part_in_r²SCAN_eV": 0.47}], "in_r²SCAN": {"bader_charge_without_and_with_the_hole_e": [1.38, 1.95], "range_of_the_like_atoms'_initial-state_shifts_from_this_one_eV": [0.0, 0.12], "correction_for_the_hole's_images_already_included_eV": 2.37}}, {"line": "O 1s", "atom": "O7", "which_is": "surface O bonded to 2 Zn, and to Cl of the species", "atoms_like_it_with_itself": 1, "bond_lengths_ang": {"Zn": [2.1, 2.13], "species Cl": [1.56]}, "height_over_the_clean_face's_outermost_heavy_atom_ang": 0.0, "doubt": "Its energy was slow to settle, probably as electrons drifted into a level that the hole pulls down. So every functional's value may include some or all of that transfer, and a measured line may be split, or lie higher. ", "binding_energy_eV": {"r²SCAN": 538.44, "HSE06": 538.76, "PBEsol": 538.43}, "shifts": [{"from": "the substrate's own line", "eV": {"r²SCAN": 2.97, "HSE06": 3.39, "PBEsol": 2.82}, "initial-state_part_in_r²SCAN_eV": 2.64, "final-state_part_in_r²SCAN_eV": 0.33}], "in_r²SCAN": {"bader_charge_without_and_with_the_hole_e": [-0.86, -0.57], "correction_for_the_hole's_images_already_included_eV": 2.32}}, {"line": "O 1s", "atom": "O8", "which_is": "surface O bonded to 4 Zn", "atoms_like_it_with_itself": 1, "bond_lengths_ang": {"Zn": [1.92, 1.95, 1.98, 2.24]}, "height_over_the_clean_face's_outermost_heavy_atom_ang": 0.0, "binding_energy_eV": {"r²SCAN": 535.01, "HSE06": 534.91, "PBEsol": 535.19}, "shifts": [{"from": "the substrate's own line", "eV": {"r²SCAN": -0.46, "HSE06": -0.46, "PBEsol": -0.43}, "initial-state_part_in_r²SCAN_eV": -0.54, "final-state_part_in_r²SCAN_eV": 0.08}], "in_r²SCAN": {"bader_charge_without_and_with_the_hole_e": [-1.25, -0.79], "correction_for_the_hole's_images_already_included_eV": 2.35}}], "agreement_of_the_functionals": {"shifts_whose_sign_they_agree_on": 8, "shifts_whose_sign_they_disagree_on": 0, "their_mean_span": "0.24 eV, or 10% of the shifts' mean size"}, "clean_face's_top_atoms'_binding_energies_in_r²SCAN_eV": ["O bonded to 3 Zn, 0.0 Å deep: 534.74", "Zn bonded to 3 O, 0.3 Å deep: 1026.92", "Zn bonded to 4 O, 0.8 Å deep: 1025.75", "O bonded to 4 Zn, 1.0 Å deep: 535.83"], "structure": {"about": "In Å, with z along the outward normal. The atoms with lines are numbered, and the rest of the species and the slab's nearest atoms follow.", "cell_ang": [[12.903, 0.0, 0.0], [0.0, 10.392, 0.0], [0.0, 0.0, 22.0]], "atoms": ["Cl1 0.00 0.00 0.00", "F2 1.96 -2.70 -0.13", "F3 0.44 1.91 0.00", "F4 -0.54 -1.69 0.22", "Zn5 3.33 -2.24 -1.54", "Zn6 0.48 -3.10 -1.33", "O7 0.24 -0.15 -1.53", "O8 0.35 5.07 -1.58", "O 3.50 -0.35 -1.53", "Zn 0.34 3.16 -1.60", "Zn -1.35 5.47 -2.45", "O 1.92 -3.00 -2.68", "Zn 2.04 5.44 -2.53", "O -1.20 -2.92 -2.39", "O 5.05 -2.90 -2.38", "Zn -1.49 0.44 -2.57", "Zn 2.08 0.35 -2.50", "O 1.87 2.29 -2.52", "O -1.26 2.37 -2.49", "Zn -2.83 -2.12 -1.82", "O -2.88 -0.28 -1.55", "Zn 5.13 0.21 -2.33", "O -1.30 -0.34 -4.33", "O 3.54 4.81 -1.56", "Zn 1.92 -2.27 -4.43", "O -1.30 4.90 -4.35", "O 1.93 4.82 -4.41", "O 1.90 -0.30 -4.33", "O -2.92 4.90 -1.54", "Zn 5.14 5.52 -2.33", "Zn 5.11 -2.32 -4.31", "Zn 6.73 -2.17 -1.85"]}, "run_times": ["the ground state of a slab in VASP, in PBEsol and then r²SCAN and then HSE06, with its answer to a field (132 atoms): 2,741 s on 16 vCPUs (Intel Xeon).", "a core hole of a slab in VASP, in PBEsol and then r²SCAN and then HSE06, 8 runs (132 atoms): 2,283 to 4,335 s each on 16 vCPUs (AMD EPYC, Intel Xeon).", "a core hole of a slab in VASP, in r²SCAN and then HSE06, 3 runs (132 atoms): 2,545 to 5,277 s each on 16 vCPUs (AMD EPYC)."]}